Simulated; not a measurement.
{"formula": "Pu(PO4)F", "space_group": "Pnma", "property": "effective masses", "method": {"name": "r²SCAN without spin–orbit coupling or phonons, as the bare bands' conductivity masses, averaged over each edge's carriers at 300 K", "program": "The DFT code and BoltzTraP2 26.3.1", "known_error": "We have no test on magnets or on bands as narrow as its electrons', whose masses depend strongly on the functional, and whose real carriers often hop as small polarons."}, "notes": ["A carrier's mass is the harmonic mean over directions.", "The distance to the next band is the least at one k-point, among the states within 0.1 eV of the edge.", "A density-of-states mass is that of one band with both spins which would hold as many carriers.", "The moments are held in their order, which a real crystal may have lost at 300 K. Another order, even of nearly the same energy, can halve or double a heavy mass.", "In reality an actinide's 5f bands are much changed by spin–orbit coupling and by correlation, which are left out, so the figures for any edge that is made of them are only a rough guide.", "Coordinates of k are in the reciprocal axes of the conventional cell.", "The remaining notes are on the crystal's structure and ground state.", "A partly filled 5f shell has several states in r²SCAN, and a calculation can end in one that is up to 0.1 eV per atom above the lowest, with another gap and another ranking of the magnetic orders.", "r²SCAN puts the filled 5f levels of plutonium too high and the empty ones too low, so the real gap may be much wider than r²SCAN's, as it was by 1.5 to 2 eV in our tests of three dioxides.", "r²SCAN can choose the wrong magnetic order, or give one to a crystal that really has none."], "caution": "Some of these results are doubtful; see the notes after them.", "values": {"electron_mass_mₑ": 9.8, "electron_masses_by_direction_mₑ": {"along b": 7.3, "along a": 8.0, "along c": 22}, "electron_density_of_states_mass_mₑ": 6.3, "effective_density_of_conduction_states_at_300_K_per_cm3": 4e+20, "conduction_bottom_at": "Γ", "distance_to_the_next_conduction_band_of_its_spin_eV": 0.0, "distance_to_the_conduction_bottom_of_the_other_spin_eV": 1.03, "hole_mass_mₑ": 2.7, "hole_masses_by_direction_mₑ": {"along b": 1.2, "along c": 6.2, "along a": 9.2}, "hole_density_of_states_mass_mₑ": 3.4, "effective_density_of_valence_states_at_300_K_per_cm3": 1.6e+20, "valence_top_at": "near k = (0, 0, 0.37)", "distance_to_the_next_valence_band_of_its_spin_eV": 0.0, "distance_to_the_valence_top_of_the_other_spin_eV": 0.73}, "structure": {"cell": {"a": 8.627, "b": 6.979, "c": 6.274}, "sites": [["Pu", "4c", 0.0496, 0.25, 0.1503], ["P", "4c", 0.3921, 0.25, 0.8147], ["O", "4c", 0.0014, 0.25, 0.4939], ["O", "4c", 0.2241, 0.25, 0.8813], ["O", "8d", 0.0699, 0.5773, 0.1669], ["F", "4c", 0.2855, 0.25, 0.3089]], "relaxed_in": "r²SCAN", "starting_structure": "a guess, made by putting other elements into another crystal's structure, and relaxing or resizing it with learned potentials"}, "ground_state": {"method": "r²SCAN", "program": "dft", "energy_above_hull_meV_per_atom": 0, "magnetic_order": "ferromagnetic", "kind_of_order_is_decided_in_this_method": false}, "notes_on_the_results": {"notes": ["HSE06 puts the valence top at Γ, so the holes' masses may differ from these.", "The gap of these bands, 1.29 eV, is well under HSE06's, 2.93, so their edges may be other states than the real ones, or have other shapes.", "The remaining notes are on the crystal's structure and ground state.", "The ground state's moments on plutonium are the spins alone, without the orbital moments that spin–orbit coupling brings. The real moments on plutonium, and their order, may be quite different, or they may vanish.", "The magnetic order is undecided, since the lowest states are too close to rank with confidence."]}, "run_times": {"this_property": ["r²SCAN single point with band energies, 8 runs (28 atoms, 128 k-points, spin-polarised): from 77 s (bands at 36 k-points) to 3.5 min (bands at 160 k-points) on 16 vCPUs (Intel Xeon), summing to 20 min.", "BoltzTraP2, band interpolation and Boltzmann transport (28 atoms, 21 bands, 279 irreducible k-points): 6 s on 4 vCPUs (Intel Xeon).", "Together these used 5.3 vCPU-hours."]}}